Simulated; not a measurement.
{"formula": "Ta5NbRu6", "space_group": "Immm", "property": "Mössbauer parameters", "of": {"nucleus": "99Ru"}, "method": {"name": "r²SCAN", "program": "dft", "known_error": "In our tests its isomer shifts missed 11 measured ones by 0.06 mm/s on average, of a range of 1.9."}, "notes": ["The parameters are for atoms at rest. Velocities are for the γ ray of 89.4 keV. The coupling is eQVzz, for the excited level's tabulated quadrupole moment Q of +231 mb (Stone, IAEA, INDC(NDS)-0833, 2021). A site's number counts its element's sites in the structure's order.", "The isomer shift is against Ru metal, from the density at the nucleus by a straight line that is fitted to the measured shifts of 11 sites. Four of those are complex ions, which we calculated in salts of our own choice. We haven't compared this nucleus's calculated couplings with measured ones.", "Spin–orbit coupling is left out, which can move the gradients at and beside Ta. In our tests it moved some heavy elements' by next to nothing, and Bi's in Bi₂Se₃ by over half."], "structure": {"cell": {"a": 4.323, "b": 6.89, "c": 12.677}, "sites": [["Ta", "2a", 0, 0, 0], ["Ta", "4i", 0, 0, 0.3558], ["Ta", "4j", 0.5, 0, 0.1819], ["Nb", "2d", 0.5, 0, 0.5], ["Ru", "4h", 0, 0.2844, 0.5], ["Ru", "8l", 0, 0.2276, 0.1681]], "relaxed_in": "r²SCAN", "starting_structure": "a guess, made by putting other elements into another crystal's structure, and relaxing or resizing it with learned potentials"}, "values": {"sites": {"Ru1": {"isomer_shift_mm_per_s": 0.03, "quadrupole_coupling_mm_per_s": -0.46, "Vzz_1e21_V_per_m2": -5.92, "asymmetry": 0.15, "Vzz_axis": "along b"}, "Ru2": {"isomer_shift_mm_per_s": 0.0, "quadrupole_coupling_mm_per_s": 0.39, "Vzz_1e21_V_per_m2": 4.97, "asymmetry": 0.36, "Vzz_axis": "at 24° to its shortest bond (to Ta)"}}, "mean_isomer_shift_mm_per_s": 0.01}, "ground_state": {"method": "r²SCAN", "program": "dft", "energy_above_hull_meV_per_atom": 3, "magnetic_order": "none"}, "notes_on_the_results": {"notes": ["By Löwdin's projections, Ru1's d orbitals hold 7.32 electrons, and dxy + dx²−y² − (dxz + dyz)/2 − dz² is −0.05, with z along the axis of Vzz; Ru2's d orbitals hold 7.34 electrons, and dxy + dx²−y² − (dxz + dyz)/2 − dz² is +0.02, with z along the axis of Vzz. These counts move charge from anions to cations, so they compare only between sites with like neighbours, and to about 0.03 electron. A positive imbalance makes Vzz more positive, but uneven p orbitals, which aren't counted, often outweigh it."]}, "run_times": {"this_property": ["r²SCAN single point with electric field gradients, 2 runs (12 atoms): 10 s (480 k-points) and 17 s (1,080 k-points) on 16 vCPUs (AMD EPYC).", "r²SCAN single point (12 atoms, 480 k-points): 14 s on 16 vCPUs (AMD EPYC).", "Together these used 11 vCPU-minutes."]}}